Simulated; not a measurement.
{"formula": "ScZr2TaC4", "space_group": "P2/m", "property": "band gap", "method": {"name": "HSE06, without phonons or spin–orbit coupling, but for the values that name the coupling", "program": "dft", "known_error": "In our tests HSE06 closed several narrow gaps, of up to 0.3 eV, and an optical one of 0.75 eV. A zero can also be false where the real crystal has a lower symmetry."}, "values": {"band_gap_eV": 0.0, "band_gap_with_spin_orbit_eV": 0.0}, "structure": {"cell": {"a": 5.644, "b": 3.269, "c": 5.67, "beta": 109.26}, "sites": [["Sc", "1a", 0, 0, 0], ["Zr", "1e", 0.5, 0.5, 0], ["Zr", "1g", 0.5, 0, 0.5], ["Ta", "1f", 0, 0.5, 0.5], ["C", "2m", 0.2397, 0, 0.7401], ["C", "2n", 0.2451, 0.5, 0.2579]], "relaxed_in": "r²SCAN", "starting_structure": "a calculated one from the Alexandria database"}, "ground_state": {"method": "r²SCAN", "program": "dft", "energy_above_hull_meV_per_atom": 29, "band_gap_eV": 0.0, "band_gap_with_spin_orbit_eV": 0.0, "magnetic_order": "none"}, "notes_on_the_results": {"notes": ["When HSE06 is made self-consistent with spin–orbit coupling, there is still no gap."]}, "run_times": {"this_property": ["HSE06 single point with band energies (8 atoms, 128 k-points, bands at 3 k-points): 14 s on 16 vCPUs (AMD EPYC).", "r²SCAN+SOC single point with band energies (8 atoms, 250 k-points, with a search for the band edges over many further k-points): 12 s on 16 vCPUs (AMD EPYC).", "HSE06+SOC single point with band energies (8 atoms, 128 k-points, bands at 1 k-point): 72 s on 16 vCPUs (AMD EPYC).", "Together these used 26 vCPU-minutes."]}}